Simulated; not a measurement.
{"formula": "BaAg3Al2", "space_group": "Cmcm", "property": "surface energy and work function", "of": {"face": "(1 0 0)", "termination": "half a plane of BaAg, with AgAl at 2.25 Å beneath it as cut"}, "method": {"name": "r²SCAN on a slab", "program": "dft", "known_error": "In our r²SCAN tests, work functions were 0.2 eV too low on average and up to 0.7 (37 faces of 16 crystals), and five elements' mean surface energies within 21% of measurement; compounds' are untested."}, "notes": ["The surface stress is rough: in our test on one face of a metal, it went from 0.8 to 1.9 N/m with the mesh and the thickness.", "The cut leaves half of one plane on each side, and a face that ends in a whole plane can have very different values.", "The cut breaks 20.7 Ba–Ag (3.42 to 4.16 Å), 8.3 Ag–Ag (2.88 to 2.98 Å), 8.3 Ag–Al (2.71 Å), 8.3 Ba–Al (3.88 Å) and 4.1 Ba–Ba (4.12 Å) bonds per nm², for the two new faces together.", "The slab is bare and stoichiometric. A learned potential (PET-OMat) chose its cut and starting positions, from which r²SCAN relaxed it. A reconstruction may have been missed, and no other thickness was tried."], "structure": {"cell": {"a": 11.107, "b": 8.773, "c": 5.514}, "sites": [["Ba", "4c", 0, 0.1745, 0.25], ["Ag", "4c", 0, 0.5642, 0.25], ["Ag", "8g", 0.1999, 0.7732, 0.25], ["Al", "8e", 0.2958, 0, 0]], "relaxed_in": "r²SCAN", "starting_structure": "a calculated one from the Open Quantum Materials Database", "slab": {"atoms": 24, "thickness_A": 11.1, "surface_cell": {"a": 5.51, "b": 8.77, "gamma": 90.0}}}, "values": {"surface_energy_J_per_m2": 0.93, "work_function_eV": 2.6, "tensile_surface_stress_averaged_over_directions_N_per_m": 0.8, "outer_atoms_move_out_from_slab_middle_A": {"Ba": -0.23, "Ag": -0.06}}, "ground_state": {"method": "r²SCAN", "program": "dft", "energy_above_hull_meV_per_atom": 0, "magnetic_order": "none"}, "notes_on_the_results": {"notes": ["Another cut of this face gives 0.89 J/m², as the mean of its two sides."]}, "run_times": {"this_property": ["The learned potential PET-OMat, first guess at the structure, which DFT may not use (12 atoms): 12 s on 4 vCPUs (AMD EPYC).", "The learned potential PET-OMat, screening and relaxations of candidate slabs, 3 runs (at most 112 atoms): from 38 s (1 face) to 7.2 min (14 faces) on 16 vCPUs (AMD EPYC), summing to 8.6 min.", "r²SCAN relaxation in a fixed cell, 6 runs (cell with vacuum): from 28 s (24 atoms, 42 k-points, 4 steps) to 2.2 min (48 atoms, 18 k-points, 4 steps) on 16 vCPUs, summing to 6.6 min.", "r²SCAN single point, 11 runs: from 20 s (12 atoms, 768 k-points) to 86 s (48 atoms, 32 k-points, cell with vacuum) on 16 vCPUs, summing to 10 min.", "Together these used 6.7 vCPU-hours.", "These runs were for 6 cuts of its faces together."]}}